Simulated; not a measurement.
{"formula": "K3Yb(SO4)3", "space_group": "Cc", "property": "relaxed structure and formation energy", "method": {"name": "r²SCAN", "program": "dft", "known_error": "On oxides and halides in our tests, it missed measured formation enthalpies by 0.07 eV per atom and volumes by 1% on average. Its competing phases and elements may have used any of our builds. Put on one zero, their energies agreed within 0.13 meV per atom in nine of ten, but about one magnetic run in fifty ended in another state."}, "notes": ["The values with spin–orbit coupling rest on a further run, with no atom moved and the spins started along c. All the others leave it out.", "The hull is built from a list of measured and predicted phases of these elements, in the same method. Most of those were relaxed by a learned potential and then loosely by DFT, which in a few left the potential's cell as it was.", "A label such as K1 counts that element's sites, in the structure's order.", "The formation energy is relative to bcc K, fcc Yb, orthorhombic S₈ and O₂ molecules.", "The relaxed crystal is itself among the listed phases, one from the Materials Project.", "r²SCAN binds trivalent Yb too weakly, by about 0.6 eV for each Yb atom beyond its usual error, and divalent YbCl₂ by 0.4, in our tests against measurement. It also puts Yb's filled 4f levels too high, which narrows the gap of a compound of divalent Yb or closes it.", "Beside the open 4f shell of trivalent Ce, Eu or Yb, the gap in r²SCAN usually opens at the 4f levels, and was 4 to 8 times too narrow in our tests on five oxides.", "With spin–orbit coupling a gap in r²SCAN is usually too narrow, so it needn't be nearer the real one than the gap without.", "r²SCAN can choose the wrong magnetic order, or give one to a crystal that really has none."], "caution": "Some of these results are doubtful; see the notes after them.", "values": {"formation_energy_eV_per_atom": -2.121, "energy_above_hull_meV_per_atom": 0, "cohesive_energy_eV_per_atom": 4.62, "band_gap_eV": 0.89, "gap_is_direct": false, "least_direct_gap_eV": 0.9, "density_g_per_cm3": 3.33, "volume_Å3_per_atom": 15.17, "magnetic_order": "ferromagnetic", "kind_of_order_is_decided_in_this_method": false, "net_moment_μB_per_formula_unit": 1.0, "formation_energy_with_spin_orbit_eV_per_atom": -2.127, "band_gap_with_spin_orbit_eV": 0.75, "dimensions_of_bonding": 3, "is_polar": true, "nearest_neighbours_Å": {"S–O": 1.46, "Yb–O": 2.16, "K–O": 2.71}, "neighbours": {"K1": "8 O at 2.71 to 3.08 Å", "K2": "7 O at 2.75 to 3.09 Å [1 more O at 3.26 Å]", "K3": "8 O at 2.78 to 3.03 Å [2 more O at 3.60 to 3.61 Å]", "Yb": "7 O at 2.16 to 2.44 Å", "S1, S2 and S3": "4 O at 1.46 to 1.50 Å", "O1, O2, O10 and O12": "1 S at 1.49 to 1.50 Å, 1 Yb at 2.22 to 2.33 Å and 1 K at 2.72 to 2.89 Å", "O3 and O7": "1 S at 1.49 to 1.50 Å, 1 Yb at 2.25 to 2.44 Å and 2 K at 2.81 to 3.09 Å", "O4, O5, O8, O9 and O11": "1 S at 1.46 Å and 3 K at 2.71 to 3.03 Å", "O6": "1 S at 1.49 Å and 1 Yb at 2.16 Å"}, "shortest_distances_of_other_pairs_Å": {"K–S": 3.41, "K–K": 3.86}, "lowest_mixture_of_other_formulas": [{"formula": "KYb(SO4)2", "space_group": "P-1", "share_of_atoms": 0.632, "formation_energy_eV_per_atom": -2.156, "structure_is_by_analogy": true}, {"formula": "K2SO4", "space_group": "Pnma", "share_of_atoms": 0.368, "formation_energy_eV_per_atom": -2.047, "structure_is_from": "the Materials Project"}], "energy_above_that_mixture_meV_per_atom": -5}, "measured": ["Measured: volume 14.90 Å³/atom (diffraction)."], "structure": {"cell": {"a": 10.318, "b": 14.966, "c": 9.028, "beta": 124.23}, "sites": [["K", "4a", 0, 0.018, 0], ["K", "4a", 0.0975, 0.4363, 0.9063], ["K", "4a", 0.139, 0.2444, 0.2454], ["Yb", "4a", 0.3298, 0.1584, 0.8912], ["S", "4a", 0.2453, 0.357, 0.6268], ["S", "4a", 0.3202, 0.0603, 0.5216], ["S", "4a", 0.4927, 0.31, 0.2406], ["O", "4a", 0.0662, 0.1461, 0.6567], ["O", "4a", 0.0808, 0.3335, 0.4787], ["O", "4a", 0.1222, 0.1918, 0.9359], ["O", "4a", 0.1588, 0.0622, 0.3628], ["O", "4a", 0.247, 0.4436, 0.7036], ["O", "4a", 0.3051, 0.2874, 0.7695], ["O", "4a", 0.322, 0.0681, 0.6872], ["O", "4a", 0.3399, 0.3561, 0.5524], ["O", "4a", 0.357, 0.3598, 0.2062], ["O", "4a", 0.3918, 0.0296, 0.0367], ["O", "4a", 0.4162, 0.1303, 0.5155], ["O", "4a", 0.4482, 0.2166, 0.175]], "relaxed_in": "r²SCAN", "before_relaxation": {"source": "a calculated one from the Materials Project", "space_group": "Cc", "cell": {"a": 10.609, "b": 15.407, "c": 9.35, "beta": 124.26}, "sites": [["K", "4a", 0, 0.0114, 0], ["K", "4a", 0.0919, 0.4319, 0.9042], ["K", "4a", 0.1288, 0.2466, 0.24], ["Yb", "4a", 0.3288, 0.1591, 0.8922], ["S", "4a", 0.2445, 0.3573, 0.626], ["S", "4a", 0.3201, 0.0603, 0.525], ["S", "4a", 0.4903, 0.3097, 0.2499], ["O", "4a", 0.0618, 0.1403, 0.676], ["O", "4a", 0.0847, 0.3361, 0.476], ["O", "4a", 0.1124, 0.2032, 0.9377], ["O", "4a", 0.1605, 0.0709, 0.3718], ["O", "4a", 0.2422, 0.4297, 0.7277], ["O", "4a", 0.3077, 0.2772, 0.7334], ["O", "4a", 0.3214, 0.0704, 0.6854], ["O", "4a", 0.334, 0.3783, 0.5536], ["O", "4a", 0.358, 0.3575, 0.2236], ["O", "4a", 0.3762, 0.0294, 0.0311], ["O", "4a", 0.4209, 0.1251, 0.5207], ["O", "4a", 0.4399, 0.2232, 0.1631]]}}, "notes_on_the_results": {"notes": ["DFT reaches this structure both by itself and after a learned potential has taken the relaxation's first steps. No distortion of lower symmetry was looked for, except any that an order of spins or orbitals brings, so the crystal may be unstable against one.", "The lowest orders that were compared lie within 1 meV per magnetic atom of each other, so in this method the crystal would order only below about 10 K, if at all, unless other pairs of spins couple more strongly.", "Through its 7 O, Yb shares an edge with 1 S, and corners with 5 S. Through their 4 O, S1 and S2 each share corners with 2 Yb. Through its 4 O, S3 shares an edge with 1 Yb, and a corner with 1 Yb. That count leaves out K.", "Learned potentials relaxed some other structures of this formula and put them higher, and DFT didn't calculate them, so one may still be lower.", "The magnetic order is undecided, since the lowest states are too close to rank with confidence.", "The band gap is indirect, from the zone-boundary point k = (0.5, 0.5, 0) to Γ. Both edges of the gap belong to the minority spin. The least direct gap within one spin lies at the zone-boundary point k = (0.5, 0.5, 0). Here k is in the reciprocal axes of the conventional cell.", "Its band edges weren't searched for again with spin–orbit coupling, so its gap with that may be too wide."]}, "run_times": {"relaxation_and_ground_state": ["The learned potential PET-MAD, first guess at the structure, which DFT may not use (38 atoms): 19 s on 4 vCPUs (AMD EPYC).", "r²SCAN single point, 19 runs: from 12 s (38 atoms, 3×3×3 k-mesh, light settings) to 1.7 min (38 atoms, 4×4×4 k-mesh, spin-polarised) on 16 vCPUs (AMD EPYC), summing to 13 min.", "r²SCAN relaxation, 2 runs (38 atoms, spin-polarised): 89 s (36 k-points, 7 steps) and 90 s (3×3×3 k-mesh, 9 steps) on 16 vCPUs (AMD EPYC).", "r²SCAN single point with band energies, 3 runs (38 atoms, spin-polarised): from 58 s (3×3×3 k-mesh, bands at 14 k-points) to 2.7 min (4×4×4 k-mesh, bands at 79 k-points) on 16 vCPUs (AMD EPYC), summing to 5.5 min.", "r²SCAN+SOC single point with band energies (38 atoms, 3×3×3 k-mesh, bands at 14 k-points): 1.9 min on 16 vCPUs (AMD EPYC).", "Together these used 6.2 vCPU-hours."]}}